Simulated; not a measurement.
{"formula": "TiV2Rh9", "space_group": "P4/mmm", "property": "orbital make-up of the electronic states", "method": {"name": "r²SCAN, with Löwdin's projections of the states", "program": "our DFT code", "known_error": "In our tests on 61 crystals, our DFT code and VASP agreed within 0.05 eV on a centre and 1 point on a share nine times in ten, but another choice of orbitals often changes a share by 10 to 60% of itself, and typically moves a centre by 0.1 eV, or by 0.3 for an early metal's d and 0.7 for a metal's p."}, "notes": ["Our DFT code projects the states on free atoms' orbitals, made orthogonal by Löwdin's method, and our own script averages over energy, so counts and shares are approximate.", "A shell's centre is the mean energy of the middle 80% of its filled states, over all its element's atoms, and its marks are the means around their 10% and 90% points. Its count includes its share of the bonds, so a formally empty shell has one too.", "Energies are from the Fermi level, and states are counted down to −12 eV, or −17 for Ti 3d and V 3d. A shell may have gaps between its marks, so its centre is a mean and needn't be a level. Weight in a distant band can pull a mark far out, and the centre too.", "Densities of states are of both spins, and are converged to about 5%, except beside narrow peaks and in dips. Those at the Fermi level are averaged over about 0.1 eV, so beside a steep edge they take in its tail.", "The rest of the states lies in shells that aren't named, such as most elements' outer s, or in no orbital, as between the atoms. Most metals' empty p shells aren't projected on, so their neighbours' counts and shares take in part of that weight."], "structure": {"cell": {"a": 3.788, "c": 11.376}, "sites": [["Ti", "1a", 0, 0, 0], ["V", "2g", 0, 0, 0.3323], ["Rh", "1c", 0.5, 0.5, 0], ["Rh", "2e", 0, 0.5, 0.5], ["Rh", "2h", 0.5, 0.5, 0.3353], ["Rh", "4i", 0, 0.5, 0.1718]], "relaxed_in": "r²SCAN", "starting_structure": "a calculated one from the Alexandria database"}, "values": {"filled_shells": {"Ti 3d": {"electrons_per_atom": 2.7, "centre_eV": -2.47, "lower_mark_eV": -5.0, "upper_mark_eV": -0.5}, "V 3d": {"electrons_per_atom": 3.7, "centre_eV": -2.36, "lower_mark_eV": -5.0, "upper_mark_eV": -0.5}, "Rh 4d": {"electrons_per_atom": 8.2, "centre_eV": -3.08, "lower_mark_eV": -5.2, "upper_mark_eV": -0.9}}, "states_at_the_fermi_level_per_eV_per_atom": 0.55, "mean_states_per_eV_per_atom_in_ranges_from_the_fermi_level": {"−1.5 to 0 eV": 1.15, "−0.3 to 0 eV": 0.65, "0 to 0.3 eV": 0.51, "0 to 1.5 eV": 1.1}, "shares_at_the_fermi_level_percent": {"Rh 4d": 67, "V 3d": 16, "Ti 3d": 5, "the rest": 12}, "states_at_the_fermi_level_per_eV_per_atom_of_its_element": {"Ti 3d": 0.32, "V 3d": 0.52, "Rh 4d": 0.5}}, "ground_state": {"method": "r²SCAN", "program": "our DFT code", "energy_above_hull_meV_per_atom": 0, "magnetic_order": "none"}, "notes_on_the_results": {"notes": ["Within 1.5 eV of the Fermi level the density of states, per eV and atom and averaged over about 0.1 eV, is highest (1.70) at −1.35 eV. Within 1.5 eV of the Fermi level it is lowest (0.49) at +0.20 eV."]}, "run_times": {"this_property": ["Our DFT code, r²SCAN single point with density of states (12 atoms, 243 k-points, 1,734-point k-mesh for the density of states): 20 s on 16 vCPUs (AMD EPYC)."]}}